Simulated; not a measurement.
{"fragment": "N2", "formula": "N2", "covered_by": "NH*, 4 in the cell, or 3.9 a nm²", "face": "Ir(111)", "about": "Part of a network of reactions for the thermal atomic layer deposition of Ir on itself. The slab was cut from the crystal at rev-vdW-DF2's lattice (a = 3.859 Å), and is 11.1 Å thick, with its lowest 67% of atoms held. In rev-vdW-DF2's tests of this slab with Cl, CO and an adatom, a finer k-mesh than the energies' moved an energy of adsorption by up to 0.02 eV (1.0%), a wider cell (where the site was the same) by 0.05 eV (2.3%), and more held layers by 0.06 eV (2.9%), where the percentages are of those energies' mean size.", "method": "Plane-wave PAW DFT in our DFT code. rev-vdW-DF2 made the structures and vibrations, from starts that learned potentials proposed, and r²SCAN+rVV10, optB88-vdW and RPBE are single points on those structures. optB88-vdW is close kin to rev-vdW-DF2, so their agreement shows little. RPBE has no dispersion, so it binds large fragments too weakly, to the slab and to each other. A star marks what is adsorbed. Energies are electronic, with no zero-point energy unless they say so. PET-MAD ran with D3 dispersion. The slab is Ir96, with its lowest 64 atoms held, in a cell of 1.03 nm² by 27.5 Å, with a dipole correction. Its k-mesh is 2×2 shifted for structures and 3×3 shifted for energies, which are extrapolated from a Gaussian smearing of 0.2 eV. Each energy had a search for lower electronic states. rev-vdW-DF2's also tested for a magnet, and the other methods have spin only where it found one. In a bond or a structure the slab's atoms are marked (s) and the layer's (l), and z is from the slab's highest atom under the layer alone. Atoms count as bonded within 1.22 times the sum of their covalent radii plus 0.1 Å, and hollows of different stacking aren't told apart. Wavenumbers are with the slab held still, so by the reduced mass the stretch of a bond to one of its atoms is too low, by up to about half where that atom is much the lighter. The layer is held still too, so the stretch of a heavy atom's bond to one of its light atoms can be several times too low. The layer's copies are spectators, and whatever the equation names is added to them. Every structure has that same count, which stay whole on the slab but are arranged anew, and its energy is taken against the layer alone, as its own search arranged it, which needn't be the lowest way. What is added can squeeze the spectators into the rest of a small cell, which can cost more than on a wide face at this coverage. Only a metal atom that is added, bare or in a complex, may bond to spectators, and not if one of its ligands is their like. Any other bond to one counts as another species, and so as another step. Whether such a layer would form, or last at a process's temperature, isn't tested here.", "the_layer_alone_in_rev-vdW-DF2": {"copies_by_their_bonds": {"N to 3 Ir": 4}}, "known_errors": ["Against 9 binding energies of H, O and small molecules on Ru, Rh and Ir, derived from measurements, the mean absolute error was 0.33 eV (29% of the mean size) in rev-vdW-DF2, 0.49 (43%) in r²SCAN+rVV10, 0.33 (29%) in optB88-vdW and 0.29 (25%) in RPBE. In rev-vdW-DF2, all of them were too strong. RPBE's error is mostly that of NH₃ and two alkanes, which it binds too weakly or not at all. In rev-vdW-DF2, 7 differences between them of over 0.2 eV (0.61 on average) were 25% off, and 100% had the right sign. So rev-vdW-DF2 missed our pass mark (0.2 eV and 25%, with differences under 50% off and 85% right in sign). Trends between faces are barely tested. No measured case had a halogen, a precursor or a large ligand, or was on Mo or a compound.", "That check is of clean faces. Among spectators only two values were checked, water's binding among O on Ru and CO's barrier to burning among O on Rh (with 0.44 of a layer, against the measured 0.5), and the mean absolute error was 0.18 eV (20% of the mean size) in rev-vdW-DF2, 0.33 (37%) in r²SCAN+rVV10, 0.18 (21%) in optB88-vdW and 0.27 (30%) in RPBE. These are too few for a pass.", "A lower arrangement may exist. A fragment that is no step's reactant has seldom had such a start.", "Of 161 random states and tops on covered faces, a search twice as long from another seed found one lower by over 0.1 eV for 29 (18%), by 1.12 eV at most, and only a higher one for 25. It found one for 1 of the 2 that had none.", "In 14 random cases with no spin in the narrower cells, VASP's r²SCAN+rVV10 gave the saddles' heights over their two ends within 0.008 eV of this program's on average (1.0% of their mean size), and 0.04 eV at worst."], "search": "The learned potential PET-MAD relaxed 56 starts, and then 32 changes to the lowest. Another learned potential relaxed the lowest again. DFT relaxed 5 of the proposed structures.", "reaction": "N2(g) → N2*", "its_energy_eV": {"covered": {"rev-vdW-DF2": -0.58, "r²SCAN+rVV10": -0.72, "optB88-vdW": -0.56, "RPBE": -0.08, "range": "0.64 eV, 132% of their mean size (0.16 eV without RPBE)", "signs": "agree"}, "clean": {"rev-vdW-DF2": -0.62, "r²SCAN+rVV10": -0.77, "optB88-vdW": -0.6, "RPBE": -0.18}}, "rise_from_the_clean_face_eV": {"rev-vdW-DF2": 0.04, "r²SCAN+rVV10": 0.05, "optB88-vdW": 0.04, "RPBE": 0.09, "range": "0.05 eV, of values near zero (0.01 eV without RPBE)", "signs": "agree"}, "in_rev-vdW-DF2": {"bonded": "N to 1 Ir", "bonded_on_the_clean_face": "N to 1 Ir", "bonds_to_the_slab_Å": {"N1–Ir(s)": [1.91]}, "own_bonds_Å": {"N1–N2": 1.12}, "bader_charge_e": -0.24, "bader_charges_e": {"N1": -0.26, "N2": 0.01}, "work_function_eV": {"the_layer_alone": 4.22, "with_it": 4.39}, "wavenumbers_cm-1": "77 80 386 394 398 2113", "to_the_nearest_spectators_Å": ["N1–N(l) 3.26", "N1–N(l) 3.26", "N1–N(l) 4.21"], "structure_Å": "N1 0.00 0.00 1.99; N2 -0.01 0.00 3.11; Ir(s) 0.03 0.01 0.08; N(l) -0.01 -3.16 1.20; N(l) -2.75 1.56 1.22; N(l) 1.35 3.92 1.23"}, "run_times": ["a search for a fragment's layers with the learned potential PET-MAD (136 atoms): 1,955 s on 16 vCPUs (AMD EPYC).", "anneals by molecular dynamics, and relaxations with a learned potential, and not DFT (104 atoms): 105 s on one shared H100.", "relaxations with a learned potential, and not DFT, 2 runs (104 to 106 atoms): 1 to 2 s each on one shared H100.", "rev-vdW-DF2 relaxation of a slab in our DFT code, 10 runs (104 to 106 atoms): 64 to 221 s each on 16 vCPUs (AMD EPYC, Intel Xeon).", "rev-vdW-DF2 single point on a slab in our DFT code, with a search for lower electronic states, 5 runs (104 to 106 atoms): 50 to 2,527 s each on 16 vCPUs (AMD EPYC, Intel Xeon).", "a search for a fragment's poses with the learned potential PET-MAD (98 atoms): 188 s on 16 vCPUs (AMD EPYC).", "a search for a fragment's poses among spectators with the learned potential PET-MAD (106 atoms): 209 s on 16 vCPUs (Intel Xeon).", "r²SCAN+rVV10 single point on a slab in our DFT code, with a search for lower electronic states, 3 runs (104 to 106 atoms): 235 to 270 s each on 16 vCPUs (AMD EPYC).", "optB88-vdW single point on a slab in our DFT code, with a search for lower electronic states, 3 runs (104 to 106 atoms): 59 to 110 s each on 16 vCPUs (AMD EPYC, Intel Xeon).", "RPBE single point on a slab in our DFT code, with a search for lower electronic states, 3 runs (104 to 106 atoms): 54 to 86 s each on 16 vCPUs (AMD EPYC, Intel Xeon).", "rev-vdW-DF2 force constants of an adsorbate by finite differences in our DFT code (106 atoms): 464 s on 16 vCPUs (Intel Xeon)."]}